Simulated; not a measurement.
{"formula": "SiO2", "space_group": "Pnnm", "property": "relaxed structure and formation energy", "method": {"name": "r²SCAN", "program": "dft", "known_error": "On oxides and halides in our tests, it missed measured formation enthalpies by 0.07 eV per atom and volumes by 1% on average. Its competing phases and elements may have used any of our builds. Put on one zero, their energies agreed within 0.13 meV per atom in nine of ten, but about one magnetic run in fifty ended in another state."}, "notes": ["A learned potential took the relaxation's first steps, and DFT finished it. No distortion of lower symmetry was looked for, except any that an order of spins or orbitals brings, so the crystal may be unstable against one.", "The hull is built from a list of measured and predicted phases of these elements, in the same method. Most of those were relaxed by a learned potential and then loosely by DFT, which in a few left the potential's cell as it was.", "A label such as O1 counts that element's sites, in the structure's order.", "The formation energy is relative to diamond Si and O₂ molecules.", "The gap in r²SCAN is typically 20 to 30% too narrow, by our tests."], "values": {"formation_energy_eV_per_atom": -3.011, "energy_above_hull_meV_per_atom": 10, "cohesive_energy_eV_per_atom": 6.46, "band_gap_eV": 6.34, "gap_is_direct": false, "least_direct_gap_eV": 6.37, "density_g_per_cm3": 2.12, "volume_Å3_per_atom": 15.67, "magnetic_order": "none", "dimensions_of_bonding": 3, "is_polar": false, "nearest_neighbours_Å": {"Si–O": 1.61}, "neighbours": {"Si": "4 O at 1.61 Å [SiO₄ tetrahedron]", "O1": "2 Si at 1.61 Å (147° apart)", "O2": "2 Si at 1.61 Å (156° apart)", "O3": "2 Si at 1.61 Å (143° apart)"}, "shortest_distances_of_other_pairs_Å": {"Si–Si": 3.06}, "lowest_mixture_of_other_formulas": [{"formula": "Si6O13", "space_group": "C2/m", "share_of_atoms": 0.745, "formation_energy_eV_per_atom": -2.693, "structure_is_from": "the Materials Project"}, {"formula": "Si5O8", "space_group": "P1", "share_of_atoms": 0.255, "formation_energy_eV_per_atom": -2.453, "structure_is_from": "the Materials Project"}], "energy_above_that_mixture_meV_per_atom": -379}, "measured": ["Measured on SiO2 (amorphous): band gap 8.9 eV (approximate).", "Measured on SiO2 (phase not stated): band gap 9.0 eV (indirect).", "Measured on SiO2 (quartz, P3121): band gap 9.0 eV (approximate).", "Measured on SiO2 (phase not stated): cohesive energy 424 kcal/mol.", "Measured on SiO2 (α-quartz, P3121): cohesive energy 1857 kJ/mol (298 K, atomisation enthalpy at 25 °C).", "Measured on SiO2 (phase not stated): cohesive energy 6.43 eV per atom (heats of formation).", "Measured on SiO2 (amorphous, fused quartz fiber): density 2.2 g/cm³.", "Measured on SiO2 (hexagonal): density 2650 kg/m³, or 2.65 g/cm³ (298 K).", "Measured on SiO2 (hexagonal quartz-like): density 2.65 g/cm³.", "Measured on SiO2 (amorphous, vitreous): formation enthalpy -903.49 kJ/mol (298 K).", "Measured on SiO2 (cristobalite): formation enthalpy -909.5 kJ/mol (298 K).", "Measured on SiO2 (c II, P3121): formation enthalpy -910.7 kJ/mol (298.15 K, crystalline form stable below 848 K).", "Measured on SiO2 (P42/mnm): optical gap 8.75 eV (single crystal, 290 K, optical absorption threshold).", "Measured on SiO2 (P3221): volume 12.55 Å³/atom (diffraction).", "Measured on SiO2 (P3121): volume 12.58 Å³/atom (diffraction)."], "structure": {"cell": {"a": 4.968, "b": 8.809, "c": 8.595}, "sites": [["Si", "8h", 0.0595, 0.1722, 0.1833], ["O", "4e", 0, 0, 0.2363], ["O", "4g", 0.0016, 0.1908, 0], ["O", "8h", 0.1307, 0.713, 0.2796]], "relaxed_in": "r²SCAN", "before_relaxation": {"source": "a calculated one from the Alexandria database", "space_group": "Pnnm", "cell": {"a": 5.057, "b": 8.875, "c": 8.783}, "sites": [["Si", "8h", 0.0554, 0.1744, 0.1808], ["O", "4e", 0, 0, 0.2266], ["O", "4g", 0.0065, 0.1999, 0], ["O", "8h", 0.1404, 0.7157, 0.2767]]}}, "notes_on_the_results": {"notes": ["Through its 4 O, Si shares corners with 4 Si (Si–O–Si 143 to 156°).", "The crystal lies 10 meV per atom above another structure of this formula, a measured one (COD 9005017) in space group P3_221. That structure has a formation energy of −3.021 eV per atom and 12.6 Å³ per atom, and is listed with 9 atoms in its primitive cell. On its own mesh of k-points, that structure's gap is 6.6 eV in r²SCAN.", "No moments survive from a start with parallel spins.", "The band gap is indirect, from a point near k = (0.28, 0, 0) to Γ. The least direct gap lies at Γ. Here k is in the reciprocal axes of the conventional cell."]}, "run_times": {"relaxation_and_ground_state": ["The learned potential PET-MAD, first guess at the structure, which DFT may not use (24 atoms): 19 s on 4 vCPUs (AMD EPYC).", "r²SCAN single point (24 atoms, 24 k-points, spin-polarised): 35 s on 4 vCPUs (Intel Xeon).", "r²SCAN single point (24 atoms, 108 k-points): 9 s on 16 vCPUs (Intel Xeon).", "r²SCAN relaxation (24 atoms, 24 k-points, 5 steps): 7 s on 16 vCPUs (AMD EPYC).", "r²SCAN single point with band energies (24 atoms, 24 k-points, bands at 56 k-points): 12 s on 16 vCPUs (Intel Xeon).", "r²SCAN single point with band energies, 2 runs (24 atoms, 24 k-points): 19 s (bands at 7 k-points) and 22 s (bands at 11 k-points) on 4 vCPUs (Intel Xeon).", "Together these used 14 vCPU-minutes."]}}